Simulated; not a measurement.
{"formula": "Ba(O2)2", "space_group": "C2", "property": "effective masses", "method": {"name": "r²SCAN without spin–orbit coupling or phonons, as the bare bands' conductivity masses, averaged over each edge's carriers at 300 K", "program": "The DFT code and BoltzTraP2 26.3.1", "known_error": "We have no test on magnets or on bands as narrow as its electrons' and holes', whose masses depend strongly on the functional, and whose real carriers often hop as small polarons."}, "notes": ["A carrier's mass is the harmonic mean over directions.", "The distance to the next band is the least at one k-point, among the states within 0.1 eV of the edge.", "The moments are held in their order, which a real crystal may have lost at 300 K. Another order, even of nearly the same energy, can halve or double a heavy mass.", "Values are capped at 50 mₑ. A heavier mass is only rough, and the interpolation's noise can make it far too light.", "The remaining notes are on the crystal's structure and ground state.", "Where the moments lie on non-metals, the gap in r²SCAN can be far narrower than a hybrid functional's.", "r²SCAN can choose the wrong magnetic order, or give one to a crystal that really has none."], "caution": "Some of these results are doubtful; see the notes after them.", "values": {"electron_mass_mₑ": 20, "electron_masses_by_direction_mₑ": {"along b": 10, "at 7° from c": 26, "at 7° from the normal to the bc plane": "over 50"}, "electron_density_of_states_mass_mₑ": 19, "effective_density_of_conduction_states_at_300_K_per_cm3": 2.1e+21, "distance_to_the_next_conduction_band_of_its_spin_eV": 0.17, "hole_mass_mₑ": 5.9, "hole_masses_by_direction_mₑ": {"at 22° from c": 3.9, "at 9° from [101]": 5.7, "along b": 13}, "hole_density_of_states_mass_mₑ": 7.2, "effective_density_of_valence_states_at_300_K_per_cm3": 4.8e+20, "distance_to_the_next_valence_band_of_its_spin_eV": 0.23}, "structure": {"cell": {"a": 8.294, "b": 4.441, "c": 4.421, "beta": 108.78}, "sites": [["Ba", "2a", 0, 0, 0], ["O", "4c", 0.1447, 0.4906, 0.7877], ["O", "4c", 0.1879, 0.2605, 0.6395]], "relaxed_in": "r²SCAN", "starting_structure": "a calculated one from the Alexandria database"}, "ground_state": {"method": "r²SCAN", "program": "dft", "energy_above_hull_meV_per_atom": 86, "magnetic_order": "antiferromagnetic"}, "notes_on_the_results": {"notes": ["Electrons: 10.1 mₑ along b, 26.0 at 7° from c and 62 at 7° from the normal to the bc plane, with a harmonic mean of 19.6. Their density-of-states mass, with all bands and valleys, is 19.1 mₑ. At the edge's own wavevector, the next band of its spin lies 0.31 eV higher. Among the states within 0.1 eV of the edge, that vertical distance falls to about 0.17 eV.", "The gap of these bands, 0.65 eV, is well under HSE06's, 2.34, so their edges may be other states than the real ones, or have other shapes.", "The magnetic cell is twice as large as the crystal's primitive cell. That folds the bands, so the next band can be the same one, brought from another wavevector."]}, "run_times": {"this_property": ["r²SCAN single point with band energies, 5 runs (10 atoms, 576 k-points, spin-polarised): from 22 s (bands at 1 k-point) to 48 s (bands at 298 k-points) on 16 vCPUs (AMD EPYC), summing to 2.8 min.", "BoltzTraP2, band interpolation and Boltzmann transport (10 atoms, 8 bands, 362 irreducible k-points): 5 s on 4 vCPUs (AMD EPYC).", "Together these used 46 vCPU-minutes."]}}